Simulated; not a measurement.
{"formula": "NaCeP2O7", "space_group": "Pnma", "property": "magnetic ground state among collinear orders", "method": {"name": "r²SCAN+U (U = 1 eV on Ce)", "program": "dft", "known_error": "On oxides and halides of Ce and uranium we have tested it on only two measured magnets, which are too few to give its error."}, "notes": ["The moments are spins alone, and a site's is that within a sphere whose radius is about 0.4 of its atom's shortest bond.", "The electrons with a U may settle in several states, and this is the lowest that a search found in this cell. The moment on Ce is the spin alone, without the orbital moment, which opposes the spin and is usually larger.", "In our tests on UO₂, CeO₂ and CeF₃, the gap in r²SCAN+U was about 1 to 3 eV too narrow (against the measured gaps in Chen and Kaltsoyannis, J. Phys. Chem. C 126, 11426, 2022; Lukens et al., Chemical Science, 2023; and Itoh et al., Journal of Luminescence, 2009)."], "caution": "Some of these results are doubtful; see the notes after them.", "values": {"magnetic_order": "ferromagnetic", "kind_of_order_is_decided_in_this_method": false, "net_moment_μB_per_formula_unit": 1.0, "magnetisation_T": 0.081, "site_moments_μB": {"Ce": 0.95}}, "structure": {"cell": {"a": 8.594, "b": 5.3, "c": 12.707}, "sites": [["Na", "4c", 0.1183, 0.25, 0.0781], ["Ce", "4c", 0.1845, 0.25, 0.7635], ["P", "4c", 0.0142, 0.25, 0.3184], ["P", "4c", 0.2649, 0.25, 0.4671], ["O", "4c", 0.0824, 0.25, 0.4357], ["O", "4c", 0.2655, 0.25, 0.5859], ["O", "4c", 0.3394, 0.25, 0.1767], ["O", "8d", 0.0704, 0.0077, 0.2652], ["O", "8d", 0.1608, 0.5136, 0.9217]], "relaxed_in": "r²SCAN+U (U = 1 eV on Ce)", "starting_structure": "a calculated one from the Materials Project"}, "ground_state": {"method": "r²SCAN+U", "program": "dft", "energy_above_hull_meV_per_atom": 1}, "notes_on_the_results": {"notes": ["The lowest orders that were compared lie within 1 meV per magnetic atom of each other, so in this method the crystal would order only below about 10 K, if at all, unless other pairs of spins couple more strongly.", "The magnetic order is undecided, since the lowest states are too close to rank with confidence. One of them has opposed spins and no net moment, and the values are for another.", "This is the lowest state found from 12 collinear starts. The gap depends on the order: in r²SCAN+U and on the same k-points, another state, with opposed spins and no net moment, has a gap that is 0.07 eV wider."]}}